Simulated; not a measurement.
{"formula": "CsAuC2", "space_group": "P4/mmm", "property": "spin–orbit splittings at the band edges", "method": {"name": "r²SCAN with spin–orbit coupling", "program": "dft", "known_error": "In our tests on 11 semiconductors with no atom heavier than tellurium, r²SCAN's split-off energies were typically 5% under the measured ones (in Carrier and Wei, arXiv:cond-mat/0403409), while its gaps are usually too narrow, and its spin splittings have had only one test against measurement (Sakano et al., arXiv:1205.3005)."}, "notes": ["The bands, and so the gap, were made self-consistent with spin–orbit coupling, with no atom moved.", "The crystal has an inversion, which with time reversal keeps every level twofold, so no band's spins are split.", "The remaining notes are on the crystal's structure and ground state.", "In an intermetallic compound, boride, carbide or silicide of a transition metal, the gap in r²SCAN can be too wide as well as too narrow.", "With spin–orbit coupling a gap in r²SCAN is usually too narrow, so it needn't be nearer the real one than the gap without."], "values": {"r²SCAN_gap_without_the_coupling_eV": 2.07, "r²SCAN_gap_with_the_coupling_eV": 1.71, "valence_top_at": "Z", "conduction_bottom_at": "A", "valence_spin_splitting_meV": 0, "valence_spin_splitting_coefficient_α_eV_Å": 0, "conduction_spin_splitting_meV": 0, "conduction_spin_splitting_coefficient_α_eV_Å": 0}, "structure": {"cell": {"a": 4.787, "c": 5.191}, "sites": [["Cs", "1a", 0, 0, 0], ["Au", "1d", 0.5, 0.5, 0.5], ["C", "2h", 0.5, 0.5, 0.1194]], "relaxed_in": "r²SCAN", "starting_structure": "a calculated one from the Materials Project"}, "ground_state": {"method": "r²SCAN", "program": "dft", "energy_above_hull_meV_per_atom": 314, "magnetic_order": "none"}, "notes_on_the_results": {"notes": ["Without the coupling, neither edge is a threefold level that lies clear of the other bands, so no split-off energy is given."]}, "run_times": {"this_property": ["r²SCAN+SOC single point with band energies (4 atoms, 5×5×5 k-mesh, with a search for the band edges over many further k-points): 11 s on 16 vCPUs (Intel Xeon)."]}}